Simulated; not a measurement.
{"formula": "MgPt5", "space_group": "Cmmm", "property": "electric field gradients and quadrupole couplings", "method": {"name": "r²SCAN", "program": "dft", "known_error": "These runs use's own PAW data, which differ from the ground state's."}, "notes": ["The gradients are for atoms at rest. Vzz is the tensor's principal value of largest size. A coupling is the size of eQVzz/h, for the isotope's tabulated quadrupole moment Q (Stone, IAEA, INDC(NDS)-0833, 2021). A site's number counts its element's sites in the structure's order.", "Spin–orbit coupling is left out, which can move the gradients at and beside Pt. In our tests it moved some heavy elements' by next to nothing, and Bi's in Bi₂Se₃ by over half."], "caution": "Some of these results are doubtful; see the notes after them.", "values": {"sites": {"Mg": {"Vzz_1e21_V_per_m2": 0.39, "asymmetry": 0.01, "isotope": "25Mg", "quadrupole_coupling_size_MHz": 1.87, "highest_NQR_line_MHz": 0.562}, "Pt1": {"Vzz_1e21_V_per_m2": -5.14, "asymmetry": 0.25, "Vzz_axis": "along b"}, "Pt2": {"Vzz_1e21_V_per_m2": 3.19, "asymmetry": 0.1, "Vzz_axis": "along b"}, "Pt3": {"Vzz_1e21_V_per_m2": 3.4, "asymmetry": 0.78, "Vzz_axis": "along b"}}}, "structure": {"cell": {"a": 3.934, "b": 11.9, "c": 3.895}, "sites": [["Mg", "2a", 0, 0, 0], ["Pt", "2c", 0.5, 0, 0.5], ["Pt", "4i", 0, 0.3388, 0], ["Pt", "4j", 0, 0.1685, 0.5]], "relaxed_in": "r²SCAN", "starting_structure": "a calculated one from the Alexandria database"}, "ground_state": {"method": "r²SCAN", "program": "dft", "energy_above_hull_meV_per_atom": 1, "magnetic_order": "none"}, "notes_on_the_results": {"notes": ["At Pt2, a coarser mesh of k-points changes the gradient by 7%.", "By Löwdin's projections in the DFT code, Pt1's d orbitals hold 9.05 electrons, and dxy + dx²−y² − (dxz + dyz)/2 − dz² is +0.19, with z along the axis of Vzz; Pt2's d orbitals hold 9.04 electrons, and dxy + dx²−y² − (dxz + dyz)/2 − dz² is −0.04, with z along the axis of Vzz; Pt3's d orbitals hold 9.04 electrons, and dxy + dx²−y² − (dxz + dyz)/2 − dz² is −0.05, with z along the axis of Vzz. These counts move charge from anions to cations, so they compare only between sites with like neighbours, and to about 0.03 electron. A positive imbalance makes Vzz more positive, but uneven p orbitals, which aren't counted, often outweigh it.", "The gradient at Pt1, Pt2 and Pt3 is what is left of large parts that cancel.", "At Mg, a coarser mesh of k-points may change the gradient by up to a quarter, or by 0.04 × 10²¹ V/m² where it is small.", "We haven't compared a gradient at Pt1, Pt2 and Pt3 with measurement, so the known error doesn't cover it."]}, "run_times": {"this_property": ["r²SCAN single point with electric field gradients (6 atoms, 4,200 k-points): 1.7 min on 4 vCPUs (Intel Xeon).", "r²SCAN single point with electric field gradients on a coarser k-mesh as a check (6 atoms, 2,112 k-points): 19 s on 4 vCPUs (AMD EPYC).", "r²SCAN single point (6 atoms, 972 k-points): 21 s on 4 vCPUs (AMD EPYC).", "Together these used 9.4 vCPU-minutes."]}}